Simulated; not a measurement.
{"formula": "Sb4Se3S3", "space_group": "Pmc2_1", "property": "point defect", "of": {"defect": "interstitial Se"}, "method": {"name": "r²SCAN+rVV10 supercell at one k-point, searched from several starting structures in PBEsol, corrected for its size, and set against HSE06's band edges", "program": "VASP 6.6.1, with our DFT code for the band edges and the permittivity, and pydefect 0.10.1 for the correction", "known_error": "This sort of defect wasn't checked systematically, but donors' levels deeper than 0.1 eV were 0.4 eV from measured ones on average, and anion vacancies' 0.6 eV; formation energies were 0.5 eV off for Schottky and Frenkel pairs, nearly all in halides, and a like calculation of neutral oxygen vacancies was 0.8 eV off."}, "notes": ["Charges from +4 to −2 were calculated, in a supercell of 60 atoms whose images lie 11.4 Å apart. There, at one mean-value k-point, away from Γ, VASP relaxed 33 defect structures with PBEsol, and then, with r²SCAN+rVV10, the best at each charge that the defect held. A relaxation stops, often at its first step in the second functional, once it is predicted to gain under 4 meV more in the first or 8 meV in the second, and that gain is counted. One that runs out of steps may have up to 50 meV left. The size correction (after Kumagai and Oba) uses a static permittivity of 12 to 130 by axis.", "The remaining notes are on the crystal's structure and ground state.", "Without spin–orbit coupling, a narrow gap in r²SCAN+rVV10 of a compound of Sb, Te, Hg or Tl can be too wide as well as too narrow."], "caution": "Some of these results are doubtful; see the notes after them.", "structure": {"cell": {"a": 3.913, "b": 11.407, "c": 11.611}, "sites": [["Sb", "2a", 0, 0.0885, 0], ["Sb", "2a", 0, 0.2937, 0.3222], ["Sb", "2b", 0.5, 0.2098, 0.6225], ["Sb", "2b", 0.5, 0.4212, 0.9395], ["Se", "2a", 0, 0.049, 0.6869], ["Se", "2a", 0, 0.3815, 0.5285], ["Se", "2b", 0.5, 0.1233, 0.4152], ["S", "2a", 0, 0.3099, 0.8472], ["S", "2b", 0.5, 0.1968, 0.0932], ["S", "2b", 0.5, 0.4454, 0.2651]], "relaxed_in": "r²SCAN+rVV10", "starting_structure": "a calculated one from the Materials Project"}, "values": {"host_band_gap_eV": 1.49, "stable_charges": [4, 3, 0, -2], "further_charges_may_be_stable": true, "transition_levels": [{"charges": "+4/+3", "above_valence_band_eV": 0.08, "below_conduction_band_eV": 1.41}, {"charges": "+3/0", "above_valence_band_eV": 0.54, "below_conduction_band_eV": 0.95}, {"charges": "0/-2", "above_valence_band_eV": 1.14, "below_conduction_band_eV": 0.35}], "formation_energy_with_fermi_level_at_valence_band_top_eV": {"+4": -0.45, "+3": -0.36, "+2": 0.26, "+1": 1.13, "0": 1.25, "-1": 2.77, "-2": 3.53}, "formation_energy_with_fermi_level_in_mid_gap_eV": 1.25, "growth_for_these_energies": {"favours_the_defect": "most", "chemical_potentials_from_elements_at_0_K_eV": {"Se": -0.01}, "in_equilibrium_with": ["the phases into which the crystal would decompose, in its place", "solid Sb₂Se₃ from the Materials Project", "solid SbSe₂ (structure by analogy)"]}, "opposite_growth": {"chemical_potentials_from_elements_at_0_K_eV": {"Se": -0.48}, "in_equilibrium_with": ["the phases into which the crystal would decompose, in its place", "elemental Sb", "solid Sb₂Se₃ from the Materials Project"], "adds_to_formation_energy_eV": 0.47}, "unpaired_electrons": {"+4": 0, "+3": 1, "0": 0, "-2": 0}, "capture_of_a_carrier": {"charge_before": -2, "captures": "hole", "zero_phonon_line_eV": 0.76, "relaxation_energy_eV": 0.34, "mean_phonon_energy_meV": 15, "huang_rhys_factor": 22.9, "classical_barrier_to_nonradiative_capture_eV": 0.13, "emission_peak_if_radiative_eV": 0.42, "emission_width_at_300_K_eV": 0.32}}, "ground_state": {"method": "r²SCAN+rVV10", "program": "our DFT code", "energy_above_hull_meV_per_atom": 7, "magnetic_order": "none"}, "notes_on_the_results": {"notes": ["Aligned by the mean electrostatic potential, HSE06's valence-band top lies 0.21 eV below r²SCAN+rVV10's, and its conduction-band bottom 0.15 eV above r²SCAN+rVV10's, whose gap is 1.13 eV with the supercell's settings. These values leave out spin–orbit coupling, which narrows the ground state's gap by 0.05 eV. Unless it is said below, a deep level stays put while those edges move, so its depth changes by that edge's shift.", "The level (+3/0) takes more than one electron at once (negative U), and there the charge +2 lies 0.09 eV higher and +1 lies 0.42 eV higher. The level (0/−2) takes more than one electron at once (negative U), and there the charge −1 lies 0.38 eV higher.", "At a charge of −2, it has 3 Sb at 2.66 to 2.80 Å, 1 Se at 2.92 Å and 2 S at 2.95 Å. At a charge of 0, it has 1 S at 2.23 Å, 1 Sb at 2.59 Å and 1 Se at 2.86 Å, and one S atom has moved 1.3 Å away from it. At a charge of +3, with one unpaired electron and 43% of the atoms' spin on two Se and one Sb, it has 1 S at 2.20 Å and 1 Se at 2.44 Å, and one Se atom has moved 0.7 Å away from it. At a charge of +4, it has 1 S at 2.25 Å, 2 Se at 2.45 to 2.75 Å and 1 Sb at 2.71 Å, and one Sb atom has moved 0.9 Å away from it.", "These energies put the crystal 7 meV per atom above its competing phases of other formulas, which is within the functional's error, so it is taken as level with them, which narrows the chemical potentials' range or fixes them. From its element at 0 K, whatever else that would form, it costs 0.01 eV less.", "At a charge of −2 the defect can capture a hole from the valence-band top, which frees 0.76 eV. The atoms then move, by 4.3 amu^½ Å in mass-weighted distance, and give 0.34 eV to phonons, so the emission peaks at 0.42 eV. Of that relaxation, 0.08 eV is the correction for the cell's size, mostly for the ions' polarisation beyond it. The motion and its forces are only those within the cell. By the forces that set off that motion, the phonons' mean energy is 15 meV, and so the Huang–Rhys factor is 23. That makes the band 0.17 eV wide at half its height in the cold, and 0.32 eV at 300 K. The two states' parabolas cross 0.13 eV up, which is the classical barrier to capture without light. Any error in HSE06's gap passes into these energies. This capture is at the level (−1/−2), 0.76 eV above the valence-band top and 0.73 eV below the conduction-band bottom. That isn't among the levels above, since the state at a charge of −1 misses being stable by 0.38 eV where it comes nearest. In that state, with one unpaired electron and 60% of the atoms' spin on two Se, it has 1 Se at 2.64 Å, 3 Sb at 2.69 to 3.08 Å and 2 S at 3.02 Å. Stiff modes rule the phonons' mean energy, so the Huang–Rhys factor is a lower bound. In our tests in GaN, this method's emission peaks were 0.15 to 0.9 eV too low.", "That near the valence-band top, and at so high a charge, (+4/+3) may not lie in the gap at all, given the error of the correction for the cell's size. The search stops at a charge of +4, though the defect has more electrons to lose. So a level may be missing, and the formation energy too high where the Fermi level is low.", "With the Fermi level less than 0.12 eV above the valence-band top its energy is below zero, so it would form until it had pushed the Fermi level back.", "The level (+4/+3) lies inside r²SCAN's own valence band, and would leave the gap if it moved with that edge to HSE06's. Each charge's spin was chosen at a k-point that splits degenerate levels, and in PBEsol unless another came close there, so a higher one may be the true one. Only its likeliest places were calculated, so a lower one may have been missed. Only the nearest neighbours are listed, so longer bonds may be left out."]}, "run_times": {"this_property": ["Our DFT code, r²SCAN single point, 2 runs (20 atoms): 11 s (20 k-points) and 1.7 min (90 k-points) on 4 vCPUs.", "Our DFT code, r²SCAN single point with band energies, 3 runs (20 atoms): from 8 s (48 k-points, bands at 4 k-points) to 37 s (20 k-points, bands at 60 k-points) on 16 vCPUs, summing to 73 s.", "Our DFT code, r²SCAN single point with band energies (20 atoms, 20 k-points, bands at 13 k-points): 23 s on 4 vCPUs (AMD EPYC 9R45).", "Our DFT code, HSE06 single point with band energies (20 atoms, 32 k-points, bands at 2 k-points): 2.9 min on 32 vCPUs (AMD EPYC).", "Our DFT code, r²SCAN DFPT Γ-point phonons, permittivity and Born charges with their ground state (20 atoms, 40 k-points, 160-point k-mesh for the density and further k-points of its own for the field's response): 13 s on one H100 GPU.", "Our DFT code, r²SCAN DFPT Γ-point phonons with their ground state (20 atoms, 162 k-points): 4.8 min on 16 vCPUs (AMD EPYC).", "pydefect, finite-size charge corrections, 33 runs: 2 to 3 s each on 4 vCPUs, summing to 79 s.", "Its runs, timed or not, include those on the perfect crystal, and any on an element, but not those behind its hull of competing phases."]}}